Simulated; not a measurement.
{"material": "amorphous CaZrO₃ on GaN", "family": "amorphous insulators on GaN and silicon carbide", "design": {"channel": "GaN", "host": "Ca", "guest": "Zr", "share": 0.5, "nitrogen": 0}, "what": "one cell of amorphous CaZrO₃", "formula": "Ca21Zr21O63", "method": "Quenched from the melt with the learned potential PET-MAD, which also gave the vibrations, and relaxed with its cell in r²SCAN (our DFT code). The gap with vibrations is from one snapshot, so its difference from the gap at rest is noisy. A gap is at Γ. It passes over one filled level for every 20 anions, and up to as many empty ones that are spread over fewer than ten atoms. The optical permittivity is from r²SCAN in VASP.", "check_against_measurements": {"summary": "Barriers for holes were compared with 18 photoemission values from three groups, mostly of simple oxides on GaN. A change of insulator within one group's values was 0.63 eV off, against 1.03 eV for predicting no change, but among the metal oxides alone it was hardly better than predicting no change. Barriers for electrons failed the same check (1.6 eV off, no better than no change), and oxynitrides, the interface's own dipole and the other properties are unchecked.", "properties": {"barrier for holes": {"bar": "missed, with an error in a change of 0.63 eV, where 0.5 was allowed and predicting no change gives 1.03", "least_change_taken_as_resolved": "0.65 eV"}}, "failed": {"barrier for electrons": "an error in a change of 1.63 eV, against a bar of 0.50 and 1.60 for predicting no change"}}, "known_limit": "Against 12 measured cases on GaN and SiC, ten of this method's conduction edges were within about 0.8 eV, as often high as low. MgO's was about 3 eV too low, and that of an oxide of Al and Ti 1.5 eV too high. So a change in the barrier for electrons between insulators was no better than predicting none.", "caveats": ["By our own rule, a cell is partly crystallised if its cations' strongest Bragg peak is over half a perfect crystal's. Glassy ones have 0.15 to 0.4 of it, and some lie between.", "The hybrid's gaps of these glasses can miss those of real films by about 2 eV either way. Silica's is 9.9 eV against a measured 8.9 (Afanas'ev and Stesmans, 2000), and MgO's barriers on GaN are 2.3 eV for holes and 0.1 for electrons, against a measured 1.2 and 2.8 (Supardan and colleagues, 2019)."], "quench_ps": 13.8, "partly_crystallised": false, "density_g_cm3": 3.865, "optical_permittivity_zz": 3.546, "gap_ev": {"r2scan": 4.133, "hse06": 5.141, "dielectric_dependent_pbe0": 6.176, "dielectric_dependent_pbe0_with_vibrations": 5.97}, "cations": {"Ca": {"anions_around": 5.619, "median_bond_angstrom": 2.335}, "Zr": {"anions_around": 5.571, "median_bond_angstrom": 2.085}}, "largest_force_left_ev_angstrom": 0.045, "structure_from_learned_potential": {"lattice_angstrom": [[11.76, 0.0, 0.0], [0.0, 11.76, 0.0], [0.0, 0.0, 11.76]], "sites_fractional": [["O", 0.9038, 0.2082, 0.3932], ["Ca", 0.2073, 0.4475, 0.3379], ["Zr", 0.5269, 0.8185, 0.0769], ["Zr", 0.1314, 0.4336, 0.6822], ["Ca", 0.7769, 0.9216, 0.6264], ["Ca", 0.4446, 0.3016, 0.3004], ["O", 0.6751, 0.1456, 0.9322], ["O", 0.3823, 0.7762, 0.1873], ["O", 0.9298, 0.6407, 0.4589], ["O", 0.6153, 0.0327, 0.4269], ["O", 0.2419, 0.1832, 0.679], ["O", 0.749, 0.5049, 0.4808], ["Zr", 0.9761, 0.0667, 0.4631], ["Zr", 0.099, 0.0944, 0.7168], ["O", 0.4362, 0.2839, 0.4967], ["Zr", 0.0462, 0.2452, 0.943], ["Ca", 0.8576, 0.2806, 0.6477], ["Zr", 0.6221, 0.0828, 0.2672], ["Ca", 0.545, 0.8484, 0.4887], ["Ca", 0.3718, 0.4664, 0.5815], ["O", 0.1762, 0.8233, 0.0303], ["O", 0.2524, 0.2403, 0.3205], ["O", 0.6477, 0.3542, 0.0634], ["O", 0.8549, 0.6423, 0.9662], ["O", 0.7591, 0.432, 0.7319], ["Ca", 0.999, 0.7968, 0.3676], ["Zr", 0.2145, 0.6968, 0.1604], ["O", 0.6886, 0.8276, 0.0053], ["O", 0.2279, 0.0471, 0.1204], ["Zr", 0.2448, 0.6879, 0.4577], ["O", 0.1981, 0.5798, 0.5855], ["O", 0.8406, 0.3277, 0.1757], ["Zr", 0.539, 0.1204, 0.5697], ["O", 0.5467, 0.4686, 0.2929], ["O", 0.5735, 0.6548, 0.1246], ["Zr", 0.2365, 0.2157, 0.1455], ["O", 0.9037, 0.9234, 0.4832], ["Ca", 0.0361, 0.7182, 0.9473], ["Zr", 0.7791, 0.2476, 0.0207], ["O", 0.555, 0.4831, 0.629], ["O", 0.0696, 0.5594, 0.7819], ["O", 0.0964, 0.0913, 0.8889], ["O", 0.9416, 0.1025, 0.634], ["Zr", 0.3412, 0.2435, 0.818], ["Ca", 0.6138, 0.3726, 0.4811], ["O", 0.8062, 0.8961, 0.8124], ["O", 0.5833, 0.9752, 0.6501], ["O", 0.1782, 0.949, 0.7365], ["O", 0.4529, 0.3473, 0.8954], ["Ca", 0.5413, 0.0216, 0.8369], ["Zr", 0.6883, 0.4103, 0.2174], ["O", 0.7962, 0.5443, 0.2546], ["O", 0.4673, 0.131, 0.2184], ["O", 0.9248, 0.1411, 0.0301], ["Zr", 0.7554, 0.7421, 0.8596], ["Ca", 0.3224, 0.4536, 0.9952], ["O", 0.3602, 0.8164, 0.4511], ["Ca", 0.3599, 0.9511, 0.2715], ["Zr", 0.9205, 0.4771, 0.4342], ["O", 0.4772, 0.1812, 0.7246], ["O", 0.1264, 0.7969, 0.5174], ["O", 0.7016, 0.7392, 0.5527], ["Ca", 0.5934, 0.3394, 0.7604], ["O", 0.4495, 0.8841, 0.945], ["O", 0.1045, 0.5971, 0.0731], ["O", 0.2112, 0.2899, 0.9675], ["O", 0.1392, 0.0796, 0.5119], ["O", 0.0421, 0.2895, 0.7713], ["O", 0.6706, 0.2316, 0.5967], ["O", 0.3258, 0.5616, 0.1613], ["Ca", 0.7811, 0.7118, 0.1305], ["Zr", 0.6961, 0.58, 0.656], ["Ca", 0.0204, 0.6807, 0.6309], ["Zr", 0.4666, 0.6193, 0.2604], ["O", 0.9025, 0.3526, 0.9568], ["O", 0.5798, 0.707, 0.3587], ["O", 0.6261, 0.6666, 0.7855], ["O", 0.1577, 0.6428, 0.3181], ["O", 0.9478, 0.8644, 0.0659], ["O", 0.0698, 0.2642, 0.1398], ["O", 0.0231, 0.4347, 0.3122], ["O", 0.1533, 0.8497, 0.2513], ["O", 0.3636, 0.3233, 0.1293], ["Ca", 0.5018, 0.2221, 0.0345], ["Ca", 0.9685, 0.472, 0.1373], ["Ca", 0.2698, 0.9601, 0.9227], ["Zr", 0.2728, 0.2061, 0.4977], ["O", 0.9753, 0.4233, 0.5827], ["O", 0.8192, 0.7815, 0.2986], ["O", 0.8469, 0.6607, 0.7286], ["O", 0.2077, 0.3623, 0.5249], ["O", 0.3629, 0.5607, 0.4048], ["O", 0.3812, 0.117, 0.9247], ["Ca", 0.8975, 0.5019, 0.836], ["Ca", 0.2559, 0.9321, 0.5653], ["O", 0.564, 0.9323, 0.1983], ["O", 0.6427, 0.2682, 0.3082], ["Ca", 0.8124, 0.9806, 0.9906], ["Zr", 0.0835, 0.9407, 0.133], ["Zr", 0.9269, 0.1845, 0.2246], ["Zr", 0.7443, 0.6748, 0.3965], ["O", 0.0063, 0.0368, 0.2725], ["O", 0.3821, 0.0643, 0.4966], ["O", 0.2818, 0.4064, 0.7545], ["O", 0.7655, 0.1147, 0.1676]]}, "structure_after_r2scan": {"lattice_angstrom": [[11.866, -0.09, -0.018], [-0.09, 11.597, 0.176], [-0.018, 0.176, 11.758]], "sites_fractional": [["O", 0.9014, 0.2003, 0.3896], ["Ca", 0.2018, 0.4448, 0.3429], ["Zr", 0.5299, 0.8175, 0.0772], ["Zr", 0.129, 0.4339, 0.6781], ["Ca", 0.7754, 0.926, 0.6266], ["Ca", 0.4448, 0.2993, 0.2999], ["O", 0.6761, 0.1546, 0.9256], ["O", 0.3851, 0.7761, 0.1878], ["O", 0.9287, 0.6462, 0.4548], ["O", 0.611, 0.0267, 0.4305], ["O", 0.2421, 0.1774, 0.6835], ["O", 0.7477, 0.5088, 0.4865], ["Zr", 0.9779, 0.0644, 0.4651], ["Zr", 0.0961, 0.0914, 0.7199], ["O", 0.4349, 0.2865, 0.4964], ["Zr", 0.0478, 0.2433, 0.9429], ["Ca", 0.8569, 0.2788, 0.6482], ["Zr", 0.6239, 0.0813, 0.2704], ["Ca", 0.5407, 0.8442, 0.4959], ["Ca", 0.3728, 0.4691, 0.5823], ["O", 0.1771, 0.8275, 0.0295], ["O", 0.253, 0.2423, 0.322], ["O", 0.6488, 0.3544, 0.0639], ["O", 0.8571, 0.6429, 0.9672], ["O", 0.7612, 0.4302, 0.7343], ["Ca", 0.9937, 0.8051, 0.3595], ["Zr", 0.2164, 0.6958, 0.1571], ["O", 0.6899, 0.827, 0.0032], ["O", 0.2319, 0.0517, 0.1231], ["Zr", 0.2402, 0.6915, 0.4508], ["O", 0.1973, 0.5825, 0.5813], ["O", 0.8403, 0.3294, 0.1748], ["Zr", 0.5372, 0.1184, 0.5715], ["O", 0.5483, 0.4664, 0.2955], ["O", 0.5766, 0.6534, 0.1289], ["Zr", 0.2351, 0.2205, 0.1465], ["O", 0.9016, 0.9196, 0.4849], ["Ca", 0.0356, 0.728, 0.9466], ["Zr", 0.7799, 0.2506, 0.0207], ["O", 0.5553, 0.4816, 0.6319], ["O", 0.0681, 0.5585, 0.7741], ["O", 0.095, 0.0863, 0.8936], ["O", 0.9408, 0.0993, 0.634], ["Zr", 0.3424, 0.2447, 0.817], ["Ca", 0.6111, 0.3761, 0.4821], ["O", 0.8085, 0.8998, 0.8125], ["O", 0.5811, 0.9729, 0.6557], ["O", 0.1688, 0.9407, 0.7405], ["O", 0.455, 0.3477, 0.8924], ["Ca", 0.5427, 0.0221, 0.8394], ["Zr", 0.689, 0.4096, 0.2176], ["O", 0.7969, 0.5427, 0.2624], ["O", 0.4704, 0.1285, 0.2237], ["O", 0.9245, 0.1411, 0.0319], ["Zr", 0.7569, 0.7422, 0.8596], ["Ca", 0.3292, 0.4566, 0.9901], ["O", 0.3575, 0.8188, 0.4531], ["Ca", 0.3601, 0.9508, 0.2695], ["Zr", 0.9158, 0.4822, 0.4285], ["O", 0.4754, 0.1805, 0.7233], ["O", 0.124, 0.8008, 0.5079], ["O", 0.7002, 0.7411, 0.5533], ["Ca", 0.5987, 0.3311, 0.7645], ["O", 0.4496, 0.8797, 0.9436], ["O", 0.1062, 0.5993, 0.0684], ["O", 0.2121, 0.2904, 0.9671], ["O", 0.1395, 0.0794, 0.5158], ["O", 0.0417, 0.2839, 0.7695], ["O", 0.6705, 0.2295, 0.597], ["O", 0.3277, 0.5611, 0.1576], ["Ca", 0.782, 0.709, 0.1311], ["Zr", 0.6958, 0.5798, 0.6588], ["Ca", 0.0171, 0.6864, 0.6258], ["Zr", 0.4652, 0.6169, 0.2631], ["O", 0.9077, 0.354, 0.9565], ["O", 0.5755, 0.7075, 0.3626], ["O", 0.6281, 0.6643, 0.7883], ["O", 0.156, 0.6389, 0.3123], ["O", 0.9516, 0.865, 0.0679], ["O", 0.0689, 0.2676, 0.1392], ["O", 0.0194, 0.4342, 0.3124], ["O", 0.1594, 0.8501, 0.2495], ["O", 0.3676, 0.3222, 0.1263], ["Ca", 0.5018, 0.2202, 0.0351], ["Ca", 0.9747, 0.4683, 0.1332], ["Ca", 0.2724, 0.9579, 0.9203], ["Zr", 0.2737, 0.2056, 0.5007], ["O", 0.9749, 0.4221, 0.5762], ["O", 0.813, 0.7861, 0.2951], ["O", 0.8465, 0.6653, 0.728], ["O", 0.2086, 0.3616, 0.5266], ["O", 0.3597, 0.5633, 0.4032], ["O", 0.3834, 0.1157, 0.9255], ["Ca", 0.899, 0.5052, 0.8355], ["Ca", 0.253, 0.9289, 0.5709], ["O", 0.5696, 0.9349, 0.1915], ["O", 0.6444, 0.2662, 0.3114], ["Ca", 0.815, 0.9793, 0.9911], ["Zr", 0.0877, 0.944, 0.1316], ["Zr", 0.9264, 0.1816, 0.2225], ["Zr", 0.7393, 0.6786, 0.3985], ["O", 0.0086, 0.0325, 0.2726], ["O", 0.3805, 0.0636, 0.504], ["O", 0.2791, 0.4071, 0.753], ["O", 0.7643, 0.1155, 0.166]]}, "run_times": ["r²SCAN and HSE06 on the channel's crystal in our DFT code (4 atoms): 11 s on 16 vCPUs (Intel Xeon).", "melt, quench and vibrations of the glass with PET-MAD, 6 runs (105 atoms): 1,659 to 1,747 s each on 4 vCPUs (AMD EPYC).", "r²SCAN relaxation of the glass in our DFT code, 6 runs (105 atoms): 138 to 1,186 s each on 16 vCPUs (AMD EPYC, Intel Xeon).", "levels of the glass in our DFT code, once with HSE06 and twice with dielectric-dependent PBE0, 6 runs (105 atoms): 215 to 471 s each on 16 vCPUs (AMD EPYC, Intel Xeon).", "melt and quench of the insulator on the channel with PET-MAD, 10 runs (287 atoms): 703 to 1,582 s each on 16 vCPUs (AMD EPYC, Intel Xeon).", "r²SCAN relaxation of the stack in our DFT code, 10 runs (377 atoms): 319 to 1,016 s each on 16 vCPUs (AMD EPYC, Intel Xeon)."]}